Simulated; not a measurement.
{"formula": "As2O3", "space_group": "P2_1/c", "property": "spin–orbit splittings at the band edges", "method": {"name": "r²SCAN with spin–orbit coupling", "program": "dft", "known_error": "In our tests on 11 semiconductors with no atom heavier than tellurium, r²SCAN's split-off energies were typically 5% under the measured ones (in Carrier and Wei, arXiv:cond-mat/0403409), while its gaps are usually too narrow, and its spin splittings have had only one test against measurement (Sakano et al., arXiv:1205.3005)."}, "notes": ["The bands, and so the gap, were made self-consistent with spin–orbit coupling, with no atom moved.", "The crystal has an inversion, which with time reversal keeps every level twofold, so no band's spins are split.", "Coordinates of k are in the reciprocal axes of the conventional cell.", "The remaining notes are on the crystal's structure and ground state.", "A crystal with this formula and space group has been made, but this one began from another, predicted structure, and needn't have the same arrangement of atoms.", "The gap in r²SCAN+rVV10 is typically 20 to 30% too narrow, by our tests."], "values": {"r²SCAN_gap_without_the_coupling_eV": 3.14, "r²SCAN_gap_with_the_coupling_eV": 3.14, "valence_top_at": "zone-boundary point k = (0.5, 0, 0)", "conduction_bottom_at": "near k = (0, 0.33, 0)", "valence_spin_splitting_meV": 0, "valence_spin_splitting_coefficient_α_eV_Å": 0, "conduction_spin_splitting_meV": 0, "conduction_spin_splitting_coefficient_α_eV_Å": 0}, "measured": ["Measured: band gap 4.0 eV (monoclinic)."], "structure": {"cell": {"a": 7.062, "b": 5.447, "c": 8.791, "beta": 116.1}, "sites": [["As", "4e", 0.0701, 0.2035, 0.1014], ["As", "4e", 0.431, 0.7097, 0.0447], ["O", "4e", 0.0677, 0.086, 0.9057], ["O", "4e", 0.1667, 0.6099, 0.9878], ["O", "4e", 0.4543, 0.5836, 0.8594]], "relaxed_in": "r²SCAN+rVV10", "starting_structure": "a calculated one from the Alexandria database"}, "ground_state": {"method": "r²SCAN+rVV10", "program": "dft", "energy_above_hull_meV_per_atom": 102, "magnetic_order": "none"}, "notes_on_the_results": {"notes": ["Without the coupling, neither edge is a threefold level that lies clear of the other bands, so no split-off energy is given.", "The remaining notes are on the crystal's structure and ground state.", "The crystal lies 102 meV per atom above another structure of this formula, a measured one (COD 9009693) in space group P2_1/c too, whose strongest bonds, judged by their lengths, form layers."]}, "run_times": {"this_property": ["r²SCAN single point (20 atoms, 36 k-points): 5 s on 4 vCPUs (AMD EPYC).", "r²SCAN single point (20 atoms, 144 k-points): 8 s on 16 vCPUs (AMD EPYC).", "r²SCAN single point with band energies, 2 runs (20 atoms, 36 k-points): 7 s (bands at 53 k-points) and 9 s (bands at 100 k-points) on 16 vCPUs (AMD EPYC).", "r²SCAN single point with band energies (20 atoms, 36 k-points, bands at 15 k-points): 25 s on 4 vCPUs (Intel Xeon).", "r²SCAN+SOC single point with band energies (20 atoms, 36 k-points, with a search for the band edges over many further k-points): 28 s on 16 vCPUs (Intel Xeon).", "Together these used 16 vCPU-minutes."]}}